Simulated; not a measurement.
{"formula": "KNaS3", "space_group": "Cmc2_1", "property": "band gap", "method": {"name": "HSE06, without phonons or spin–orbit coupling, but for the values that name the coupling", "program": "dft", "known_error": "In our tests on 150 semiconductors to which it gave 1 to 4 eV, HSE06 missed the measured gap by 0.3 eV on average, and was up to about 1 eV too narrow in ionic ones."}, "notes": ["HSE06's band edges were sought on its k-mesh, at points where the ground state's bands lie at or near their edges, and where its own levels pointed to a narrower gap. So a place that symmetry doesn't fix is usually taken from those bands, and is only rough.", "Coordinates of k are in the reciprocal axes of the conventional cell."], "structure": {"cell": {"a": 7.156, "b": 8.862, "c": 7.796}, "sites": [["K", "4a", 0, 0.0713, 0], ["Na", "4a", 0, 0.4061, 0.3006], ["S", "4a", 0, 0.2866, 0.6603], ["S", "8b", 0.2332, 0.3317, 0.8133]], "relaxed_in": "r²SCAN+rVV10", "starting_structure": "a calculated one, made by putting other elements into a structure from the Materials Project or the Crystallography Open Database and relaxing it with the learned potential PET-OMat"}, "values": {"band_gap_eV": 2.34, "gap_type": "indirect", "valence_top_at": "near k = (0.62, 0, 0)", "conduction_bottom_at": "zone-boundary point k = (0, 1, 0)", "least_direct_gap_eV": 2.43, "least_direct_gap_at": "zone-boundary point k = (0, 1, 0)", "band_gap_with_spin_orbit_eV": 2.34}, "ground_state": {"method": "r²SCAN+rVV10", "program": "dft", "energy_above_hull_meV_per_atom": 13, "band_gap_eV": 1.53, "magnetic_order": "none"}, "notes_on_the_results": {"notes": ["Spin–orbit coupling doesn't change the gap in r²SCAN on this structure, and so is taken not to change HSE06's."]}, "run_times": {"this_property": ["HSE06 single point with band energies (10 atoms, 45 k-points, bands at 6 k-points): 9 s on 16 vCPUs (AMD EPYC).", "r²SCAN single point, 2 runs (10 atoms): 4 s (45 k-points) and 13 s (192 k-points) on 4 vCPUs.", "r²SCAN single point with band energies, 2 runs (10 atoms, 45 k-points): 7 s (bands at 11 k-points) and 11 s (bands at 67 k-points) on 4 vCPUs (Intel Xeon 6975P-C).", "r²SCAN+SOC single point with band energies (10 atoms, 45 k-points, with a search for the band edges over many further k-points): 32 s on 16 vCPUs (Intel Xeon).", "Together these used 13 vCPU-minutes.", "Of these, the runs added for a study of the band edges with spin–orbit coupling (methods run: r²SCAN, r²SCAN+SOC) used 11 vCPU-minutes.", "A calculation may also rest on runs that weren't added for it."]}}